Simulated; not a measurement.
{"formula": "MgCo2Si", "space_group": "P4/mmm", "property": "orbital make-up of the electronic states", "method": {"name": "r²SCAN, with Löwdin's projections of the states", "program": "our DFT code", "known_error": "In our tests on 61 crystals, our DFT code and VASP agreed within 0.05 eV on a centre and 1 point on a share nine times in ten, but another choice of orbitals often changes a share by 10 to 60% of itself, and typically moves a centre by 0.1 eV, or by 0.3 for an early metal's d and 0.7 for a metal's p."}, "notes": ["Our DFT code projects the states on free atoms' orbitals, made orthogonal by Löwdin's method, and our own script averages over energy, so counts and shares are approximate.", "A shell's centre is the mean energy of the middle 80% of its filled states, over all its element's atoms, and its marks are the means around their 10% and 90% points. Its count includes its share of the bonds, so a formally empty shell has one too.", "Energies are from the Fermi level, and states are counted down to −12 eV, or −17 for Si 3p. A shell may have gaps between its marks, so its centre is a mean and needn't be a level. Weight in a distant band can pull a mark far out, and the centre too.", "Densities of states are of both spins, and are converged to about 5%, except beside narrow peaks and in dips. Those at the Fermi level are averaged over about 0.1 eV, so beside a steep edge they take in its tail.", "The rest of the states lies in shells that aren't named, such as most elements' outer s, or in no orbital, as between the atoms. Most metals' empty p shells aren't projected on, so their neighbours' counts and shares take in part of that weight.", "The remaining notes are on the crystal's structure and ground state.", "r²SCAN puts the magnetic metals Cr, Fe and Co too low in energy beside many of their compounds, so one that has been made can seem unstable, most of all where that element is among its competing phases.", "r²SCAN can give a metal moments that are too large, or that the real one lacks, and can choose the wrong order."], "values": {"filled_shells": {"Co 3d": {"electrons_per_atom": 8.1, "centre_eV": -2.06, "lower_mark_eV": -4.2, "upper_mark_eV": -1.0}, "Si 3p": {"electrons_per_atom": 3.1, "centre_eV": -5.14, "lower_mark_eV": -9.0, "upper_mark_eV": -1.8}}, "states_at_the_fermi_level_per_eV_per_atom": 0.23, "mean_states_per_eV_per_atom_in_ranges_from_the_fermi_level": {"−1.5 to 0 eV": 1.03, "−0.3 to 0 eV": 0.2, "0 to 0.3 eV": 0.34, "0 to 1.5 eV": 0.47}, "shares_at_the_fermi_level_percent": {"Co 3d": 63, "Si 3p": 11, "the rest": 26}, "states_at_the_fermi_level_per_eV_per_atom_of_its_element": {"Co 3d": 0.29, "Si 3p": 0.097}}, "structure": {"cell": {"a": 2.782, "c": 6.083}, "sites": [["Mg", "1a", 0, 0, 0], ["Co", "2h", 0.5, 0.5, 0.288], ["Si", "1b", 0, 0, 0.5]], "relaxed_in": "r²SCAN", "starting_structure": "a calculated one from the Alexandria database"}, "ground_state": {"method": "r²SCAN", "program": "our DFT code", "energy_above_hull_meV_per_atom": 60, "magnetic_order": "antiferromagnetic"}, "notes_on_the_results": {"notes": ["Within 1.5 eV of the Fermi level the density of states, per eV and atom and averaged over about 0.1 eV, is highest (2.25) at −1.25 eV. It stays above half of that from −2.58 to −0.88 eV, which reaches beyond those 1.5 eV. Within 1.5 eV of the Fermi level it is lowest (0.19) at −0.20 eV."]}, "run_times": {"this_property": ["Our DFT code, r²SCAN single point with density of states (8 atoms, 486 k-points, 3,179-point k-mesh for the density of states, spin-polarised): 15 s on 16 vCPUs (AMD EPYC)."]}}